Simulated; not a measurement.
{"formula": "CsLi2(NH2)3", "space_group": "Cmcm", "property": "orbital make-up of the electronic states", "method": {"name": "r²SCAN+rVV10, with Löwdin's projections of the states", "program": "our DFT code", "known_error": "In our tests on 61 crystals, our DFT code and VASP agreed within 0.05 eV on a centre and 1 point on a share nine times in ten, but another choice of orbitals often changes a share by 10 to 60% of itself, and typically moves a centre by 0.1 eV, or by 0.3 for an early metal's d and 0.7 for a metal's p."}, "notes": ["Our DFT code projects the states on free atoms' orbitals, made orthogonal by Löwdin's method, and our own script averages over energy, so counts and shares are approximate.", "A shell's centre is the mean energy of the middle 80% of its filled states, over all its element's atoms, and its marks are the means around their 10% and 90% points. Its count includes its share of the bonds, so a formally empty shell has one too.", "What a shell has below the lowest energy that is counted, as in the 2s bands of N, O and F, is left out, so its count can be short.", "Energies are from the valence-band top, and states are counted down to −12 eV, or −17 for Cs 5p. A shell may have gaps between its marks, so its centre is a mean and needn't be a level. Weight in a distant band can pull a mark far out, and the centre too.", "The shares of the highest filled and the lowest empty state are means over any states that are degenerate with them. Those within 0.3 eV can differ, since a flatter band nearby can outweigh that state.", "The empty d shell of Cs isn't projected on, so the other atoms' shares take in part of that weight.", "These states are calculated without spin–orbit coupling, which would split Cs 5p.", "The remaining notes are on the crystal's structure and ground state.", "The gap in r²SCAN+rVV10 is typically 20 to 30% too narrow, by our tests."], "caution": "Some of these results are doubtful; see the notes after them.", "structure": {"cell": {"a": 8.626, "b": 10.992, "c": 5.362}, "sites": [["Cs", "4c", 0, 0.2052, 0.25], ["Li", "8e", 0.3561, 0, 0], ["N", "4c", 0, 0.5966, 0.25], ["N", "8g", 0.2268, 0.9027, 0.25], ["H", "8g", 0.0913, 0.6559, 0.25], ["H", "8g", 0.1181, 0.9397, 0.25], ["H", "8g", 0.2026, 0.812, 0.25]], "relaxed_in": "r²SCAN+rVV10", "starting_structure": "a measured one from the Crystallography Open Database"}, "values": {"filled_shells": {"Cs 5p": {"electrons_per_atom": 5.9, "centre_eV": -8.41, "lower_mark_eV": -8.6, "upper_mark_eV": -7.6}, "N 2p": {"electrons_per_atom": 4.5, "centre_eV": -3.0, "lower_mark_eV": -6.6, "upper_mark_eV": -0.6}, "H 1s": {"electrons_per_atom": 0.4, "centre_eV": -6.09, "lower_mark_eV": -7.3, "upper_mark_eV": -3.5}}, "shares_within_0.3_eV_of_the_valence_band_top_percent": {"N 2p": 96, "the rest": 4}, "shares_within_0.3_eV_of_the_conduction_band_bottom_percent": {"H 1s": 10, "N 2p": 8, "the rest": 83}, "shares_of_the_highest_filled_state_percent": {"N 2p": 98, "the rest": 2}, "shares_of_the_lowest_empty_state_percent": {"H 1s": 9, "N 2p": 5, "the rest": 86}}, "ground_state": {"method": "r²SCAN+rVV10", "program": "our DFT code", "energy_above_hull_meV_per_atom": 0, "magnetic_order": "none"}, "notes_on_the_results": {"notes": ["The highest energy at which Cs 5p holds most of the states is −8.23 eV, and the next band begins 1.30 eV above that.", "The rest of the states lies in shells that aren't named, such as most elements' outer s, or in no orbital, as between the atoms. At the conduction-band bottom it is so large that the named shells are a poor description. Most metals' empty p shells aren't projected on, so their neighbours' counts and shares take in part of that weight.", "The remaining notes are on the crystal's structure and ground state.", "Learned potentials relaxed some other structures of this formula and put them higher, and DFT didn't calculate them, so one may still be lower."]}, "run_times": {"this_property": ["Our DFT code, r²SCAN+rVV10 single point with density of states (24 atoms, 80 k-points, 704-point k-mesh for the density of states): 20 s on 16 vCPUs (AMD EPYC)."]}}